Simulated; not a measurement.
{"formula": "NaTiSe2", "space_group": "R-3m", "property": "Bader charges", "method": {"name": "r²SCAN, with Bader's analysis of the density", "program": "our DFT code", "known_error": "In our tests on over 100 crystals, our DFT code's and VASP's mean charges of an element differed by 0.01 e in the median, and by about 0.3 e at most, in perchlorates, where our DFT code's match a calculation with all the electrons."}, "notes": ["A Bader charge is not an oxidation state: in a salt it's usually smaller, and in an alloy it also counts how the atoms share the space.", "Our own script averages the atoms' charges, and gives any maximum of the density on a bond between two like atoms of a non-metal or metalloid to those atoms.", "Electrons between the atoms, as in an electride, count as an atom's unless the density has a maximum there.", "The remaining notes are on the crystal's structure and ground state.", "Without a U, r²SCAN can turn an insulating sulfide or selenide with moments into a metal, as r²SCAN did GaV₄S₈ in our tests, though most such metals had no gap in HSE06 either.", "r²SCAN can give a metal moments that are too large, or that the real one lacks, and can choose the wrong order."], "caution": "The crystal's structure or ground state is in some doubt; see the notes after the results.", "values": {"mean_charges_e": {"Na": 0.85, "Ti": 1.63, "Se": -1.24}, "mean_basin_volumes_Å3": {"Na": 9.2, "Ti": 10.6, "Se": 32.5}}, "structure": {"cell": {"a": 3.766, "c": 20.724}, "sites": [["Na", "3a", 0, 0, 0], ["Ti", "3b", 0, 0, 0.5], ["Se", "6c", 0, 0, 0.2381]], "relaxed_in": "r²SCAN", "starting_structure": "a calculated one from the Materials Cloud three-dimensional crystals database, as copied in the data set Massive Atomic Diversity"}, "ground_state": {"method": "r²SCAN", "program": "our DFT code", "energy_above_hull_meV_per_atom": 0, "magnetic_order": "antiferromagnetic", "kind_of_order_is_decided_in_this_method": false}, "notes_on_the_results": {"notes": ["The remaining notes are on the crystal's structure and ground state.", "The magnetic order is undecided, since the lowest states are too close to rank with confidence.", "The Ti ions lie on a symmetry axis and, by a rough count from the net moment, may have their d level partly filled, and no run started from a Jahn–Teller distortion that alternates from ion to ion. So r²SCAN could have missed a gap that needs such a distortion, or an order of the orbitals or charges."]}, "run_times": {"this_property": ["Our DFT code, r²SCAN single point with Bader charges (8 atoms, 1,568 k-points, spin-polarised): 27 s on 16 vCPUs (Intel Xeon)."]}}